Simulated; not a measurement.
{"material": "amorphous La₀.₇Ga₀.₃O₁.₅ on GaAs", "family": "amorphous insulators on silicon, germanium and other cubic channels", "design": {"channel": "GaAs", "host": "La", "guest": "Ga", "share": 0.3, "nitrogen": 0}, "what": "one periodic stack of amorphous La₀.₇Ga₀.₃O₁.₅ and GaAs(001), with two interfaces", "formula": "Ga63La35As40O87", "method": "A stack is periodic, with two abrupt interfaces on GaAs(001), and has no native oxide, interlayer, hydrogen or fixed charge. Both of the channel's faces end in Ga. The insulator has just enough extra anions to take the electrons of the faces' cut bonds. The insulator was melted and quenched between the faces by the learned potential PET-MAD, with every mass set to 25 u, under restraints that keep the channel whole, its back bonds free of anions, the anions apart and the film unpolarised. Then r²SCAN relaxed it for up to about eight steps at one k-point, with the channel's inner planes held, and lined up the two sides by the potentials at their atoms. The insulator's edges are medians over 6 cells of the glass alone, which PET-MAD quenched and r²SCAN relaxed. They are from PBE0 with 1/ε∞ of exact exchange, in one snapshot of PET-MAD's zero-point and 300 K vibrations. The channel's edges are HSE06's at r²SCAN's lattice, with the valence edge raised as spin–orbit coupling raises r²SCAN's. The code is our DFT code, but for the channel's lattice and spin–orbit shift and the glass's ε∞, which are VASP's.", "check_against_measurements": {"summary": "This method failed its check, against internal photoemission from one group on 12 channels and photoemission from seven groups on silicon. Between channels, a change in the insulator's conduction edge over the channel's valence edge was 0.68 eV off (root mean square), where 0.5 was allowed and predicting no change gives 0.70. A change of insulator was 0.69 eV off for electrons, against 0.64, and 0.87 for holes, against 0.92. Without silica, both were about twice as far off as predicting no change. Against internal photoemission, the conduction edges of insulators other than silica lay 0.5 eV too low on silicon, on average, and 0.5 eV too high on germanium. Barriers for holes were 0.7 eV too high on average, and Al₂O₃'s and HfO₂'s on silicon 0.9 to 2.3 eV too high. Nine of the alloy channels weren't compared, SiGe among them. The channel's gap, which the barrier for electrons subtracts, is unchecked, as are the density, the permittivity and the bonds.", "properties": {}}, "caveats": ["The potential feels no long-range field, and it sets where the ions near the interface end up, and so the interface's dipole. Melting eight pairs again in r²SCAN moved their mean barriers by up to 0.7 eV, and the standard errors leave that out.", "A stack has a gap if r²SCAN gives it over 0.3 eV at its one k-point. The others are averaged in, and the mean is unsound if they are the majority.", "By our own rule, a cell is partly crystallised if its cations' strongest Bragg peak is over half a perfect crystal's. Glassy ones have 0.15 to 0.4 of it, and some lie between.", "The hybrid's gaps of these glasses can miss those of real films by about 2 eV either way. Silica's is 9.9 eV against a measured 8.9 (Afanas'ev and Stesmans, 2000)."], "against_photoemission": "This very pair wasn't compared. In the check's AlLaO₃ on GaAs, the insulator's conduction edge over the channel's valence edge is 0.48 eV above one group's measured value, and the barrier for holes is 0.13 eV below what follows from that group's gap of the insulator. This design may miss by another amount.", "this_stack": {"electron_barrier_ev": 1.8, "hole_barrier_ev": 2.274, "r2scan_gap_at_one_k_point_ev": 1.704}, "mean_of_all_stacks": {"electron_barrier_ev": 1.787, "hole_barrier_ev": 2.287, "percent_with_a_gap": 100.0}, "partly_crystallised": false, "strongest_bragg_peak_of_the_cations": 0.249, "mean_atom_of_the_channel_faces": {"bonds_to_insulator_anions": 1.875, "bonds_to_insulator_cations": 0.0, "bonds_along_the_face": 0.0, "share_with_under_four_bonds": 0.125}, "largest_force_left_ev_angstrom": 0.051, "quench_ps": 13.8, "structure_from_learned_potential": {"lattice_angstrom": [[11.336, 0.0, 0.0], [0.0, 11.336, 0.0], [0.0, 0.0, 33.502]], "sites_fractional": [["Ga", 0.0464, 0.0324, 0.4333], ["Ga", 0.2463, 0.2507, 0.4248], ["Ga", 0.9838, 0.4896, 0.423], ["Ga", 0.2797, 0.777, 0.4222], ["Ga", 0.4853, 0.9949, 0.4256], ["Ga", 0.7765, 0.2671, 0.4257], ["Ga", 0.5118, 0.5252, 0.4161], ["Ga", 0.7549, 0.7558, 0.4166], ["As", 0.1271, 0.3802, 0.3826], ["As", 0.3763, 0.1295, 0.3815], ["As", 0.1299, 0.8846, 0.3846], ["As", 0.3733, 0.6332, 0.3773], ["As", 0.6279, 0.3734, 0.3832], ["As", 0.8881, 0.1232, 0.3867], ["As", 0.6258, 0.8866, 0.3812], ["As", 0.88, 0.6268, 0.3791], ["Ga", 0.0021, 0.2509, 0.3401], ["Ga", 0.2525, 0.0033, 0.339], ["Ga", 0.0068, 0.7577, 0.3391], ["Ga", 0.2497, 0.5001, 0.3378], ["Ga", 0.5009, 0.251, 0.3389], ["Ga", 0.7582, 0.0058, 0.3397], ["Ga", 0.5051, 0.7561, 0.3371], ["Ga", 0.7499, 0.4997, 0.3381], ["As", 0.125, 0.125, 0.2961], ["As", 0.375, 0.375, 0.2961], ["As", 0.125, 0.625, 0.2961], ["As", 0.375, 0.875, 0.2961], ["As", 0.625, 0.125, 0.2961], ["As", 0.875, 0.375, 0.2961], ["As", 0.625, 0.625, 0.2961], ["As", 0.875, 0.875, 0.2961], ["Ga", 0.0, 0.0, 0.2538], ["Ga", 0.25, 0.25, 0.2538], ["Ga", 0.0, 0.5, 0.2538], ["Ga", 0.25, 0.75, 0.2538], ["Ga", 0.5, 0.0, 0.2538], ["Ga", 0.75, 0.25, 0.2538], ["Ga", 0.5, 0.5, 0.2538], ["Ga", 0.75, 0.75, 0.2538], ["As", 0.125, 0.375, 0.2115], ["As", 0.375, 0.125, 0.2115], ["As", 0.125, 0.875, 0.2115], ["As", 0.375, 0.625, 0.2115], ["As", 0.625, 0.375, 0.2115], ["As", 0.875, 0.125, 0.2115], ["As", 0.625, 0.875, 0.2115], ["As", 0.875, 0.625, 0.2115], ["Ga", 0.0, 0.25, 0.1692], ["Ga", 0.25, 0.0, 0.1692], ["Ga", 0.0, 0.75, 0.1692], ["Ga", 0.25, 0.5, 0.1692], ["Ga", 0.5, 0.25, 0.1692], ["Ga", 0.75, 0.0, 0.1692], ["Ga", 0.5, 0.75, 0.1692], ["Ga", 0.75, 0.5, 0.1692], ["As", 0.125, 0.125, 0.1269], ["As", 0.375, 0.375, 0.1269], ["As", 0.125, 0.625, 0.1269], ["As", 0.375, 0.875, 0.1269], ["As", 0.625, 0.125, 0.1269], ["As", 0.875, 0.375, 0.1269], ["As", 0.625, 0.625, 0.1269], ["As", 0.875, 0.875, 0.1269], ["Ga", 0.9992, 0.9969, 0.0839], ["Ga", 0.2514, 0.2515, 0.0856], ["Ga", 0.9987, 0.4951, 0.0833], ["Ga", 0.2523, 0.7468, 0.0861], ["Ga", 0.5059, 0.9967, 0.0849], ["Ga", 0.7513, 0.2546, 0.0822], ["Ga", 0.4979, 0.4995, 0.0827], ["Ga", 0.7493, 0.7533, 0.0837], ["As", 0.1286, 0.3684, 0.0398], ["As", 0.379, 0.1241, 0.0462], ["As", 0.1295, 0.8678, 0.0443], ["As", 0.3681, 0.6257, 0.0398], ["As", 0.6217, 0.3792, 0.0366], ["As", 0.8764, 0.1242, 0.0385], ["As", 0.634, 0.8847, 0.0389], ["As", 0.8704, 0.6241, 0.0409], ["Ga", 0.0387, 0.2056, 0.9993], ["Ga", 0.2678, 0.9865, 0.0064], ["Ga", 0.0235, 0.7267, 0.0027], ["Ga", 0.2198, 0.5211, 0.9972], ["Ga", 0.5061, 0.2261, 0.9996], ["Ga", 0.7323, 0.0406, 0.9915], ["Ga", 0.4854, 0.7719, 0.0026], ["Ga", 0.7131, 0.5446, 0.9969], ["La", 0.9644, 0.7693, 0.828], ["O", 0.5883, 0.833, 0.9103], ["O", 0.1912, 0.287, 0.8592], ["La", 0.4239, 0.4399, 0.8206], ["O", 0.9166, 0.6901, 0.6518], ["O", 0.9956, 0.9584, 0.48], ["O", 0.2734, 0.47, 0.9469], ["Ga", 0.1698, 0.3538, 0.5802], ["O", 0.7336, 0.49, 0.6521], ["La", 0.8702, 0.8956, 0.6586], ["O", 0.3311, 0.6123, 0.5406], ["La", 0.1906, 0.6047, 0.896], ["Ga", 0.6317, 0.1491, 0.5021], ["O", 0.733, 0.0019, 0.6979], ["O", 0.2389, 0.771, 0.6404], ["O", 0.4103, 0.4211, 0.6412], ["Ga", 0.1124, 0.9392, 0.5181], ["O", 0.8821, 0.5743, 0.5688], ["O", 0.5918, 0.6544, 0.9779], ["La", 0.7851, 0.1973, 0.6822], ["O", 0.7672, 0.761, 0.4683], ["La", 0.425, 0.7831, 0.5105], ["La", 0.4406, 0.4469, 0.5109], ["O", 0.4705, 0.7194, 0.7776], ["O", 0.4123, 0.4808, 0.75], ["O", 0.0259, 0.3469, 0.554], ["La", 0.8214, 0.049, 0.8668], ["O", 0.6826, 0.7336, 0.7264], ["Ga", 0.3956, 0.6378, 0.7359], ["La", 0.902, 0.1275, 0.5656], ["O", 0.099, 0.1884, 0.7041], ["O", 0.3394, 0.0187, 0.6566], ["O", 0.0303, 0.0827, 0.8748], ["O", 0.5335, 0.2631, 0.5245], ["O", 0.0653, 0.9807, 0.6415], ["O", 0.54, 0.5103, 0.5747], ["La", 0.267, 0.9735, 0.5941], ["La", 0.0508, 0.0348, 0.7611], ["Ga", 0.091, 0.391, 0.832], ["La", 0.8639, 0.4165, 0.5133], ["Ga", 0.6413, 0.6394, 0.7764], ["O", 0.6551, 0.7854, 0.551], ["O", 0.9873, 0.3415, 0.7935], ["O", 0.8695, 0.3898, 0.4415], ["O", 0.1542, 0.5137, 0.603], ["Ga", 0.0092, 0.3088, 0.7352], ["O", 0.613, 0.1624, 0.6395], ["La", 0.8494, 0.5819, 0.7094], ["La", 0.541, 0.7418, 0.8516], ["O", 0.2339, 0.6645, 0.7365], ["Ga", 0.5472, 0.0811, 0.8159], ["O", 0.0192, 0.2814, 0.951], ["O", 0.7121, 0.0447, 0.5346], ["O", 0.4697, 0.9465, 0.841], ["O", 0.3329, 0.3187, 0.4653], ["O", 0.5403, 0.2515, 0.8175], ["La", 0.5534, 0.4222, 0.7001], ["La", 0.8871, 0.3872, 0.9131], ["Ga", 0.2941, 0.8767, 0.679], ["O", 0.7638, 0.5135, 0.9459], ["O", 0.1406, 0.4126, 0.7337], ["O", 0.2441, 0.7088, 0.4701], ["O", 0.7037, 0.5024, 0.752], ["La", 0.6959, 0.6282, 0.597], ["O", 0.4229, 0.8285, 0.58], ["La", 0.2598, 0.3385, 0.6824], ["O", 0.5936, 0.1096, 0.9756], ["La", 0.8249, 0.8518, 0.5224], ["O", 0.6069, 0.1114, 0.8815], ["O", 0.9591, 0.8159, 0.9638], ["O", 0.5161, 0.0633, 0.4747], ["La", 0.334, 0.1492, 0.5102], ["O", 0.1016, 0.0655, 0.553], ["Ga", 0.0956, 0.7794, 0.7416], ["O", 0.8941, 0.1805, 0.7464], ["O", 0.7762, 0.2877, 0.8643], ["La", 0.1391, 0.6183, 0.5147], ["La", 0.0686, 0.9332, 0.9216], ["Ga", 0.6139, 0.2664, 0.8685], ["O", 0.2729, 0.0761, 0.8981], ["O", 0.1189, 0.627, 0.9732], ["O", 0.7498, 0.2351, 0.479], ["O", 0.3094, 0.3303, 0.5549], ["O", 0.4038, 0.8648, 0.4427], ["O", 0.0254, 0.4791, 0.8745], ["La", 0.7467, 0.9228, 0.7628], ["La", 0.7583, 0.2958, 0.7854], ["O", 0.4211, 0.2821, 0.9573], ["La", 0.5127, 0.284, 0.595], ["O", 0.9083, 0.9523, 0.8067], ["O", 0.1726, 0.2484, 0.6243], ["O", 0.4411, 0.8579, 0.7058], ["O", 0.7944, 0.3171, 0.5714], ["Ga", 0.0752, 0.1384, 0.6508], ["O", 0.9532, 0.8614, 0.727], ["O", 0.6558, 0.2616, 0.7278], ["O", 0.8766, 0.8531, 0.8844], ["O", 0.4726, 0.6305, 0.6858], ["O", 0.7108, 0.0836, 0.8075], ["O", 0.1187, 0.7805, 0.8817], ["O", 0.1636, 0.1325, 0.4523], ["O", 0.9303, 0.1954, 0.6308], ["O", 0.0119, 0.6357, 0.7582], ["O", 0.5232, 0.3848, 0.8858], ["La", 0.0644, 0.7018, 0.6093], ["O", 0.1571, 0.0926, 0.9786], ["O", 0.5029, 0.0264, 0.7656], ["O", 0.1982, 0.5101, 0.815], ["O", 0.4268, 0.0927, 0.5734], ["O", 0.0602, 0.7978, 0.5449], ["O", 0.2143, 0.0693, 0.8037], ["O", 0.7946, 0.9957, 0.9437], ["O", 0.9138, 0.3853, 0.6976], ["Ga", 0.1496, 0.5452, 0.7632], ["La", 0.2314, 0.2564, 0.9327], ["La", 0.4753, 0.004, 0.9171], ["La", 0.3761, 0.6046, 0.6098], ["Ga", 0.5678, 0.7656, 0.688], ["La", 0.77, 0.7907, 0.9392], ["O", 0.3791, 0.889, 0.9774], ["O", 0.5817, 0.5543, 0.8216], ["Ga", 0.1799, 0.1197, 0.8535], ["La", 0.5944, 0.9506, 0.5897], ["O", 0.0119, 0.5338, 0.4749], ["O", 0.2755, 0.9349, 0.5181], ["La", 0.3405, 0.9033, 0.7817], ["O", 0.8334, 0.943, 0.5929], ["O", 0.524, 0.5762, 0.466], ["O", 0.128, 0.8341, 0.7932], ["O", 0.2001, 0.9043, 0.7229], ["O", 0.7239, 0.7521, 0.8079], ["La", 0.9096, 0.4108, 0.6172], ["O", 0.6454, 0.7973, 0.6412], ["La", 0.4794, 0.4903, 0.9379], ["O", 0.4188, 0.2578, 0.7047], ["O", 0.3954, 0.6036, 0.8836], ["La", 0.5044, 0.0829, 0.6976]]}, "structure_after_r2scan": {"lattice_angstrom": [[11.336, 0.0, 0.0], [0.0, 11.336, 0.0], [0.0, 0.0, 33.502]], "sites_fractional": [["Ga", 0.0416, 0.0269, 0.433], ["Ga", 0.2426, 0.246, 0.4251], ["Ga", 0.979, 0.4842, 0.4231], ["Ga", 0.2771, 0.7722, 0.4221], ["Ga", 0.4829, 0.9889, 0.4255], ["Ga", 0.7705, 0.2633, 0.4252], ["Ga", 0.5072, 0.5222, 0.4165], ["Ga", 0.7526, 0.7529, 0.4155], ["As", 0.1249, 0.3775, 0.3827], ["As", 0.3743, 0.1262, 0.3817], ["As", 0.1285, 0.8819, 0.3843], ["As", 0.3712, 0.6304, 0.3767], ["As", 0.6241, 0.3716, 0.3828], ["As", 0.8857, 0.1213, 0.3863], ["As", 0.6248, 0.8853, 0.3806], ["As", 0.8798, 0.6249, 0.3787], ["Ga", 0.0006, 0.2493, 0.3403], ["Ga", 0.251, 0.0014, 0.3393], ["Ga", 0.0061, 0.7567, 0.3392], ["Ga", 0.2474, 0.4973, 0.338], ["Ga", 0.4982, 0.2486, 0.3391], ["Ga", 0.7577, 0.0053, 0.3396], ["Ga", 0.5038, 0.7543, 0.3374], ["Ga", 0.7484, 0.4983, 0.3385], ["As", 0.125, 0.125, 0.2961], ["As", 0.375, 0.375, 0.2961], ["As", 0.125, 0.625, 0.2961], ["As", 0.375, 0.875, 0.2961], ["As", 0.625, 0.125, 0.2961], ["As", 0.875, 0.375, 0.2961], ["As", 0.625, 0.625, 0.2961], ["As", 0.875, 0.875, 0.2961], ["Ga", 0.0, 0.0, 0.2538], ["Ga", 0.25, 0.25, 0.2538], ["Ga", 0.0, 0.5, 0.2538], ["Ga", 0.25, 0.75, 0.2538], ["Ga", 0.5, 0.0, 0.2538], ["Ga", 0.75, 0.25, 0.2538], ["Ga", 0.5, 0.5, 0.2538], ["Ga", 0.75, 0.75, 0.2538], ["As", 0.125, 0.375, 0.2115], ["As", 0.375, 0.125, 0.2115], ["As", 0.125, 0.875, 0.2115], ["As", 0.375, 0.625, 0.2115], ["As", 0.625, 0.375, 0.2115], ["As", 0.875, 0.125, 0.2115], ["As", 0.625, 0.875, 0.2115], ["As", 0.875, 0.625, 0.2115], ["Ga", 0.0, 0.25, 0.1692], ["Ga", 0.25, 0.0, 0.1692], ["Ga", 0.0, 0.75, 0.1692], ["Ga", 0.25, 0.5, 0.1692], ["Ga", 0.5, 0.25, 0.1692], ["Ga", 0.75, 0.0, 0.1692], ["Ga", 0.5, 0.75, 0.1692], ["Ga", 0.75, 0.5, 0.1692], ["As", 0.125, 0.125, 0.1269], ["As", 0.375, 0.375, 0.1269], ["As", 0.125, 0.625, 0.1269], ["As", 0.375, 0.875, 0.1269], ["As", 0.625, 0.125, 0.1269], ["As", 0.875, 0.375, 0.1269], ["As", 0.625, 0.625, 0.1269], ["As", 0.875, 0.875, 0.1269], ["Ga", 0.9966, 0.9984, 0.0839], ["Ga", 0.2498, 0.2528, 0.0855], ["Ga", 0.9972, 0.4952, 0.0833], ["Ga", 0.251, 0.7472, 0.0861], ["Ga", 0.5049, 0.9971, 0.0853], ["Ga", 0.7512, 0.2541, 0.0822], ["Ga", 0.4965, 0.4998, 0.0828], ["Ga", 0.7486, 0.7536, 0.0836], ["As", 0.1238, 0.3666, 0.0401], ["As", 0.3754, 0.1219, 0.047], ["As", 0.1248, 0.8669, 0.0452], ["As", 0.3627, 0.6222, 0.0403], ["As", 0.6188, 0.3764, 0.0376], ["As", 0.8706, 0.1205, 0.038], ["As", 0.63, 0.8838, 0.0391], ["As", 0.8662, 0.6214, 0.0412], ["Ga", 0.0341, 0.2022, 0.9997], ["Ga", 0.2632, 0.9847, 0.0073], ["Ga", 0.0172, 0.7273, 0.0034], ["Ga", 0.2118, 0.5199, 0.997], ["Ga", 0.5004, 0.2253, 0.0004], ["Ga", 0.7225, 0.0375, 0.9906], ["Ga", 0.4803, 0.7685, 0.0038], ["Ga", 0.7055, 0.5418, 0.9979], ["La", 0.9551, 0.7595, 0.8288], ["O", 0.5768, 0.8203, 0.9114], ["O", 0.1804, 0.2803, 0.8601], ["La", 0.4119, 0.4295, 0.8219], ["O", 0.9032, 0.6774, 0.651], ["O", 0.9906, 0.95, 0.479], ["O", 0.2631, 0.4684, 0.9468], ["Ga", 0.1641, 0.3465, 0.5812], ["O", 0.7238, 0.4758, 0.6519], ["La", 0.8611, 0.8848, 0.6598], ["O", 0.3275, 0.6011, 0.5394], ["La", 0.1801, 0.596, 0.8952], ["Ga", 0.6282, 0.1413, 0.5025], ["O", 0.7223, 0.9896, 0.6985], ["O", 0.2295, 0.7617, 0.6402], ["O", 0.3979, 0.4093, 0.6423], ["Ga", 0.1069, 0.93, 0.5173], ["O", 0.8692, 0.5606, 0.5681], ["O", 0.585, 0.6502, 0.9797], ["La", 0.7772, 0.187, 0.6847], ["O", 0.7599, 0.7552, 0.467], ["La", 0.422, 0.772, 0.5108], ["La", 0.4359, 0.4368, 0.5117], ["O", 0.4595, 0.7066, 0.7785], ["O", 0.4013, 0.4675, 0.7511], ["O", 0.0217, 0.3378, 0.5546], ["La", 0.8114, 0.0381, 0.8675], ["O", 0.671, 0.7208, 0.7271], ["Ga", 0.3845, 0.6238, 0.7373], ["La", 0.8985, 0.1137, 0.5671], ["O", 0.0877, 0.1763, 0.7056], ["O", 0.3319, 0.0066, 0.6564], ["O", 0.0214, 0.0738, 0.8746], ["O", 0.528, 0.2523, 0.5252], ["O", 0.0562, 0.9729, 0.6413], ["O", 0.532, 0.4994, 0.5758], ["La", 0.2589, 0.9592, 0.5942], ["La", 0.0423, 0.0233, 0.763], ["Ga", 0.0772, 0.3836, 0.8337], ["La", 0.8619, 0.4043, 0.514], ["Ga", 0.6333, 0.626, 0.7772], ["O", 0.645, 0.776, 0.5496], ["O", 0.9725, 0.3366, 0.7952], ["O", 0.8612, 0.3874, 0.4398], ["O", 0.1506, 0.5081, 0.6019], ["Ga", 0.9982, 0.2986, 0.7374], ["O", 0.6038, 0.1579, 0.6419], ["La", 0.8396, 0.5705, 0.7098], ["La", 0.531, 0.729, 0.8517], ["O", 0.2229, 0.6514, 0.7375], ["Ga", 0.5372, 0.0695, 0.8182], ["O", 0.0137, 0.2762, 0.9514], ["O", 0.7084, 0.0345, 0.534], ["O", 0.4572, 0.9305, 0.8417], ["O", 0.3285, 0.3126, 0.4654], ["O", 0.5297, 0.2419, 0.8186], ["La", 0.5432, 0.4089, 0.7004], ["La", 0.8741, 0.3795, 0.9146], ["Ga", 0.2838, 0.8663, 0.6795], ["O", 0.7532, 0.511, 0.9464], ["O", 0.1319, 0.3986, 0.737], ["O", 0.2372, 0.7037, 0.4691], ["O", 0.6948, 0.4905, 0.7522], ["La", 0.6877, 0.6183, 0.598], ["O", 0.4145, 0.8167, 0.5795], ["La", 0.2488, 0.3265, 0.6853], ["O", 0.5875, 0.1123, 0.9746], ["La", 0.8171, 0.843, 0.5224], ["O", 0.5895, 0.0986, 0.8798], ["O", 0.9488, 0.819, 0.9661], ["O", 0.5118, 0.0573, 0.4744], ["La", 0.3307, 0.1394, 0.511], ["O", 0.0965, 0.0559, 0.5526], ["Ga", 0.0863, 0.7673, 0.7421], ["O", 0.8845, 0.1714, 0.7485], ["O", 0.763, 0.2762, 0.8671], ["La", 0.1347, 0.6118, 0.5145], ["La", 0.0616, 0.9284, 0.9223], ["Ga", 0.6004, 0.2559, 0.8701], ["O", 0.2654, 0.0692, 0.8988], ["O", 0.113, 0.6288, 0.974], ["O", 0.7432, 0.2281, 0.4778], ["O", 0.3031, 0.3184, 0.5558], ["O", 0.4031, 0.8575, 0.4415], ["O", 0.0102, 0.4731, 0.8754], ["La", 0.7341, 0.9114, 0.7639], ["La", 0.7455, 0.2866, 0.7873], ["O", 0.4107, 0.2863, 0.9606], ["La", 0.5026, 0.2727, 0.5967], ["O", 0.8979, 0.9408, 0.8074], ["O", 0.1571, 0.2462, 0.6263], ["O", 0.43, 0.8474, 0.7069], ["O", 0.791, 0.301, 0.5704], ["Ga", 0.0656, 0.1295, 0.6522], ["O", 0.9444, 0.8495, 0.7272], ["O", 0.6454, 0.2505, 0.7295], ["O", 0.8656, 0.8412, 0.8851], ["O", 0.4608, 0.6183, 0.687], ["O", 0.7007, 0.0724, 0.8088], ["O", 0.1113, 0.7744, 0.8832], ["O", 0.1568, 0.1285, 0.4511], ["O", 0.9187, 0.1821, 0.6322], ["O", 0.0007, 0.6245, 0.7586], ["O", 0.5082, 0.3726, 0.8876], ["La", 0.0542, 0.693, 0.6096], ["O", 0.1523, 0.0895, 0.9794], ["O", 0.4973, 0.013, 0.7672], ["O", 0.1859, 0.5021, 0.8171], ["O", 0.4213, 0.079, 0.5735], ["O", 0.0537, 0.7904, 0.5447], ["O", 0.2063, 0.0617, 0.8044], ["O", 0.7808, 0.9912, 0.9427], ["O", 0.9079, 0.3759, 0.6984], ["Ga", 0.1377, 0.5345, 0.7651], ["La", 0.2254, 0.2523, 0.9331], ["La", 0.464, 0.9895, 0.9174], ["La", 0.3661, 0.5918, 0.6101], ["Ga", 0.5558, 0.7534, 0.6892], ["La", 0.7615, 0.7832, 0.9401], ["O", 0.3737, 0.8855, 0.979], ["O", 0.5745, 0.5405, 0.8221], ["Ga", 0.1718, 0.1124, 0.8542], ["La", 0.5867, 0.938, 0.5901], ["O", 0.0101, 0.5221, 0.4749], ["O", 0.2698, 0.927, 0.5171], ["La", 0.3326, 0.8917, 0.7819], ["O", 0.8247, 0.9264, 0.5932], ["O", 0.5161, 0.5701, 0.4665], ["O", 0.1186, 0.8238, 0.7935], ["O", 0.1896, 0.8923, 0.7231], ["O", 0.7147, 0.7399, 0.8083], ["La", 0.8997, 0.397, 0.6175], ["O", 0.6316, 0.7864, 0.642], ["La", 0.4705, 0.4876, 0.9381], ["O", 0.4089, 0.2434, 0.7051], ["O", 0.3853, 0.5918, 0.8817], ["La", 0.4971, 0.0698, 0.6987]]}, "definitions": "The barrier for holes is the channel's valence edge less the insulator's, and that for electrons is the insulator's conduction edge less the channel's. By our own rule, the glass's valence edge passes over one filled level for every 20 anions, which in oxides usually puts it 0.2 to 0.7 eV under the highest, and with nitrogen can put it further. Its conduction edge passes over up to as many empty levels that are spread over fewer than ten atoms.", "run_times": ["r²SCAN and HSE06 on the channel's crystal in our DFT code (8 atoms): 46 s on 16 vCPUs (Intel Xeon).", "melt, quench and vibrations of the glass with PET-MAD, 6 runs (100 atoms): 1,603 to 2,159 s each on 4 vCPUs (AMD EPYC).", "r²SCAN relaxation of the glass in our DFT code, 6 runs (100 atoms): 119 to 457 s each on 16 vCPUs (AMD EPYC, Intel Xeon).", "levels of the glass in our DFT code, once with HSE06 and twice with dielectric-dependent PBE0, 6 runs (100 atoms): 349 to 1,596 s each on 16 vCPUs (AMD EPYC, Intel Xeon).", "melt and quench of the insulator on the channel with PET-MAD, 10 runs (225 atoms): 536 to 1,262 s each on 16 vCPUs (AMD EPYC, Intel Xeon).", "r²SCAN relaxation of the stack in our DFT code, 10 runs (225 atoms): 290 to 1,063 s each on 16 vCPUs (AMD EPYC, Intel Xeon)."]}